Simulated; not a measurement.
{"formula": "Ag10Si4O13", "space_group": "P-1", "property": "point defect", "of": {"defect": "As on Si's site", "site": ["Si", "2i", 0.0716, 0.966, 0.2499]}, "method": {"name": "HSE06 supercell at one k-point, with the atoms held where r²SCAN left them after a search in PBEsol, and corrected for its size", "program": "VASP 6.6.1, with our DFT code for the band gap and the permittivities, and pydefect 0.10.1 for the correction"}, "notes": ["Only the nearest neighbours are listed, so longer bonds may be left out.", "A shallow level's depth isn't the hybrid's own, since the model takes its mass and permittivity from the study in r²SCAN.", "The remaining notes are on the crystal's structure and ground state.", "r²SCAN puts Cu's and Ag's filled d levels too high, so such a compound's gap is typically 0.8 to 1.5 eV too narrow, and can close."], "caution": "The crystal's structure or ground state is in some doubt; see the notes after the results.", "structure": {"cell": {"a": 7.996, "b": 9.211, "c": 11.367, "alpha": 112.49, "beta": 98.25, "gamma": 101.56}, "sites": [["Ag", "2i", 0.0114, 0.1968, 0.076], ["Ag", "2i", 0.1231, 0.5983, 0.1341], ["Ag", "2i", 0.1678, 0.7192, 0.4202], ["Ag", "2i", 0.1539, 0.4058, 0.4205], ["Ag", "2i", 0.2131, 0.1654, 0.5626], ["Ag", "2i", 0.3208, 0.3695, 0.9295], ["Ag", "2i", 0.3049, 0.0693, 0.0606], ["Ag", "2i", 0.3836, 0.7673, 0.0431], ["Ag", "2i", 0.4269, 0.8691, 0.3282], ["Ag", "2i", 0.4297, 0.267, 0.4076], ["Si", "2i", 0.0716, 0.966, 0.2499], ["Si", "2i", 0.2159, 0.577, 0.7451], ["Si", "2i", 0.2637, 0.9106, 0.7344], ["Si", "2i", 0.4464, 0.5118, 0.2511], ["O", "2i", 0.0158, 0.791, 0.1226], ["O", "2i", 0.1093, -0.005, 0.7082], ["O", "2i", 0.1154, 0.4093, 0.6166], ["O", "2i", 0.1572, 0.7287, 0.7216], ["O", "2i", 0.1691, 0.5797, 0.8793], ["O", "2i", 0.1768, 0.1185, 0.2231], ["O", "2i", 0.1893, 0.9588, 0.376], ["O", "2i", 0.2745, 0.4215, 0.1271], ["O", "2i", 0.3675, 0.8872, 0.6208], ["O", "2i", 0.3894, 0.5578, 0.3892], ["O", "2i", 0.3914, 0.0143, 0.8809], ["O", "2i", 0.4311, 0.6176, 0.7606], ["O", "2i", 0.4318, 0.3268, 0.7556]], "relaxed_in": "r²SCAN", "starting_structure": "a measured one from the Crystallography Open Database"}, "values": {"host_band_gap_eV": 1.63, "stable_charges": [1, 0], "transition_levels": [{"charges": "+1/0", "above_valence_band_eV": 1.58, "below_conduction_band_eV": 0.05, "kind": "shallow donor"}]}, "ground_state": {"method": "r²SCAN", "program": "our DFT code", "energy_above_hull_meV_per_atom": 23, "magnetic_order": "none"}, "notes_on_the_results": {"notes": ["Charges from +1 to −1 were calculated, in a supercell of 108 atoms whose images lie 10.9 Å apart. There, at one mean-value k-point, away from Γ, VASP relaxed 14 defect structures with PBEsol, and then, with r²SCAN, the best at each charge that the defect held. A relaxation stops, often at its first step in the second functional, once it is predicted to gain under 4 meV more in the first or 8 meV in the second, and that gain is counted. One that runs out of steps may have up to 50 meV left. The size correction (after Kumagai and Oba) uses a static permittivity of 9.8 to 15.2 by axis. Of three sites it is on the one that is lowest at a charge of +1, by 0.19 and 0.39 eV in PBEsol. Its other charges were started only there, and on another site its levels may differ. Of the four sites that Si has, only three were calculated.", "VASP then ran HSE06 on three of the defect's structures and on the perfect cell, with the atoms held. Those are the states that were stable in r²SCAN or might become so, and the hybrid hasn't tested any other charge. The valence-band top is the perfect cell's highest level, moved by r²SCAN's step from its k-point to the true top, and the gap of 1.6 eV is HSE06's by our DFT code.", "As the Fermi level rises through the gap, the defect's charge goes from +1 to 0. (+1/0) is shallow: no deeper state of its electron was found, and a hydrogen-like model with a calculated band mass of 0.52 free-electron masses binds it by roughly 0.052 eV. No negative state was found to be stable in the gap (though the crossing (+1/−1) lies only 0.28 eV inside the conduction band).", "Counting from the valence-band top, the study from r²SCAN's energies, in the same gap, has (+1/0) shallow, about 0.052 eV from the conduction-band bottom by a hydrogen-like model.", "At a charge of +1, it has 4 O at 1.68 to 1.73 Å, where Si had 4 O at 1.62 to 1.65 Å.", "The remaining notes are on the crystal's structure and ground state.", "The crystal's relaxation moved far from the starting structure."], "on_the_method": {"known_error": "Twenty donors' levels were 0.13 eV from measured ones on average, but the eight deeper than 0.1 eV were 0.3 off and the worst 1.2."}}, "run_times": {"this_property": ["Our DFT code, r²SCAN single point (54 atoms, 18 k-points): 15 s on 16 vCPUs (AMD EPYC).", "Our DFT code, HSE06 single point with band energies (54 atoms, 12 k-points, bands at 1 k-point): 7.5 min on 32 vCPUs (AMD EPYC).", "Our DFT code, r²SCAN single point with band energies (54 atoms, 36 k-points, bands at 4 k-points): 28 s on 16 vCPUs (AMD EPYC).", "Our DFT code, r²SCAN DFPT Γ-point phonons, permittivity and Born charges with their ground state (54 atoms, 60 k-points, further k-points of its own for the field's response): 61 min on 16 vCPUs (AMD EPYC).", "pydefect, finite-size charge corrections, 16 runs: 2 to 4 s each on 4 vCPUs (Intel Xeon), summing to 35 s.", "Its runs, timed or not, include those on the perfect crystal, and the semilocal search for the defect's structures."]}}